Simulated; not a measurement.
{"material": "amorphous Ag₁₁Ge₆Te₈₃", "family": "selector and phase-change alloys", "design": {"base": "Te", "second": "Ge", "second_percent": 6, "third": "Ag", "third_percent": 11, "fourth": null, "fourth_percent": 0}, "nominal_atomic_percent": {"Ag": 11.0, "Ge": 6.0, "Te": 83.0}, "method": "One cell of this glass, which learned potentials quenched from the melt and DFT then relaxed. One cell's values scatter about the glass's. The melts were cooled under a load, which was chosen to bring six trial glasses near their measured densities. So fast a quench leaves more disorder than a real glass has, and the composition may really crystallise or unmix. VASP then calculated the cells in r²SCAN+rVV10 at one k-point, without spin. A cell counts as relaxed if no force is over 0.15 eV/Å. A learned potential proposes how the ions follow a strain or a field, and directions in which it slides are pinned. That can leave one cell's modulus a fifth too high. The moduli are Voigt's averages, an upper bound. Neighbours are counted within 0.4 Å of the sum of their covalent radii but not across four-membered rings, and their means are over the atoms. The mean bond length averages each kind of bond's median. The formation energy is from the elements' crystals and molecules, whose runs had their own cutoff and k-meshes, with no correction. The electrons' responses are plain r²SCAN's. The spectrum is of independent electrons on a finer mesh, with the empty bands raised by HSE06's shift. Tauc's line is fitted where α is 100,000 to 400,000 per cm. The index is at 1550 nm, from that spectrum alone. The index leaves out the defects' absorption, below the Tauc gap or under 0.25 eV in r²SCAN. A nearly gapless cell's index can be a fifth from the others'.", "check_against_measurements": {"summary": "Against measurements on chalcogenide films and glasses, this method's mean error, and its root-mean-square error in a change, were: density 3% low and 4% (32 cases, and 1 with no value); Young's modulus 14% low and 20% (32 cases); index 7% high and 11% (18 cases); dielectric constant κ 4% high and 24% (8 cases, and 2 with no value); Tauc gap 22% low and 29% (27 cases). Over amorphous materials of all sorts, they were 1% high and 2% for 50 bond lengths, and 1% high and 13% for 53 coordination numbers. Between like materials the Tauc gap did no better than predicting no change. There were too few cases to judge dielectric constant κ. No formation energy or thermal conductivity was compared.", "properties": {"density": {"bar": "met", "least_change_taken_as_resolved": "10%"}, "Young's modulus": {"bar": "missed, with an error in a change of 20%, against a bar of 13% and 44% for predicting no change", "least_change_taken_as_resolved": "22%"}, "refractive index": {"bar": "missed, with an error in a change of 11%, against a bar of 3.5% and 22% for predicting no change", "least_change_taken_as_resolved": "13%"}, "mean bond length": {"bar": "missed, with an error in a change of 2.7% among films, against a bar of 2% and 22% for predicting no change", "least_change_taken_as_resolved": "4%"}, "mean coordination number": {"bar": "missed, with an error in a change of 13% (15% among films), against a bar of 10% and 69% for predicting no change", "least_change_taken_as_resolved": "17%"}}, "failed": {"Tauc gap, between like materials": "an error in a change of 29%, against a bar of 9% and 24% for predicting no change"}}, "atoms_in_the_cell": {"Ag": 12, "Ge": 6, "Te": 85}, "density_g_per_cm3": 6.185, "youngs_modulus_gpa": 22.678, "mean_coordination": 3.049, "mean_bond_length_angstrom": 2.853, "formation_energy_ev_per_atom": 0.087, "bulk_modulus_gpa": 19.171, "shear_modulus_gpa": 8.703, "failures": [], "structure_from_the_learned_potential": {"cubic_cell_side_angstrom": 14.772, "positions_angstrom": {"Ag": [[11.58, 14.077, 10.204], [4.889, 3.383, 9.65], [14.636, 9.814, 0.585], [0.396, 12.006, 5.559], [2.406, 8.957, 13.088], [2.307, 8.729, 4.119], [6.257, 6.144, 8.719], [4.757, 8.747, 9.051], [9.26, 11.138, 7.196], [13.891, 2.695, 9.815], [6.603, 8.774, 2.588], [6.869, 0.512, 11.658]], "Ge": [[2.241, 11.324, 9.707], [1.504, 0.989, 5.11], [10.314, 9.208, 11.235], [14.114, 10.739, 11.102], [0.31, 14.364, 0.957], [9.377, 6.694, 2.732]], "Te": [[3.555, 6.22, 9.676], [11.135, 13.132, 6.414], [10.275, 6.407, 10.732], [11.894, 1.713, 11.472], [12.697, 1.958, 7.301], [14.242, 8.632, 3.37], [9.725, 4.493, 13.474], [4.337, 14.079, 11.765], [7.478, 6.999, 0.55], [2.965, 10.956, 2.283], [10.458, 7.808, 5.066], [9.893, 12.294, 11.507], [4.135, 14.0, 0.067], [3.008, 2.037, 11.436], [0.785, 7.262, 14.637], [4.467, 6.578, 12.435], [13.986, 2.54, 4.172], [11.187, 4.642, 2.775], [7.343, 14.662, 8.991], [0.92, 4.516, 3.157], [13.979, 1.128, 13.162], [5.304, 11.252, 7.682], [14.745, 14.388, 6.947], [8.57, 9.909, 4.743], [4.33, 4.291, 5.676], [5.557, 0.708, 5.985], [1.885, 9.988, 6.603], [4.968, 4.096, 13.679], [4.104, 10.248, 11.323], [13.641, 7.125, 12.17], [3.51, 13.618, 5.655], [7.564, 9.339, 11.244], [8.808, 14.512, 3.025], [3.22, 2.742, 2.924], [5.824, 11.372, 14.059], [9.249, 9.214, 14.092], [7.627, 11.908, 9.326], [7.584, 13.417, 5.314], [7.034, 3.659, 7.695], [8.324, 13.697, 13.404], [10.384, 0.367, 0.08], [10.088, 0.67, 8.136], [2.421, 1.504, 0.454], [6.292, 1.113, 0.129], [8.93, 2.779, 0.728], [3.221, 2.357, 7.458], [9.157, 3.227, 9.496], [13.276, 12.086, 1.538], [9.709, 7.138, 7.892], [7.059, 3.284, 11.675], [13.286, 1.62, 1.576], [7.448, 5.283, 4.366], [1.212, 13.615, 3.366], [11.174, 8.398, 1.218], [4.324, 9.038, 0.69], [13.389, 6.486, 5.031], [6.537, 8.247, 6.843], [5.381, 12.102, 3.62], [11.213, 9.601, 8.507], [7.376, 6.549, 11.288], [12.828, 10.582, 4.914], [11.448, 4.529, 6.971], [11.957, 5.914, 14.626], [3.769, 13.46, 8.91], [12.709, 9.844, 13.099], [0.752, 8.595, 10.518], [14.752, 3.721, 13.854], [7.35, 11.31, 1.616], [0.903, 12.727, 11.729], [2.784, 6.87, 1.966], [13.011, 11.931, 9.096], [1.035, 4.28, 11.372], [12.122, 12.616, 13.839], [14.65, 8.019, 7.418], [1.792, 11.741, 14.224], [2.373, 6.201, 6.66], [11.449, 14.693, 4.173], [9.487, 3.364, 4.644], [5.007, 7.679, 4.58], [1.286, 0.743, 9.394], [6.293, 4.73, 1.76], [0.762, 4.089, 7.694], [10.75, 11.069, 3.02], [5.952, 1.306, 2.95], [13.222, 5.585, 8.895]]}}, "structure_relaxed_by_dft": {"cubic_cell_side_angstrom": 15.002, "positions_angstrom": {"Ag": [[12.506, 13.801, 10.392], [4.892, 3.324, 9.926], [14.829, 9.85, 0.054], [0.451, 12.462, 5.375], [2.228, 9.327, 13.464], [2.357, 9.003, 4.068], [6.678, 6.546, 9.096], [5.139, 8.95, 9.471], [9.312, 11.363, 7.188], [13.918, 2.618, 9.899], [6.72, 9.084, 2.941], [6.9, 0.497, 11.913]], "Ge": [[2.238, 11.689, 9.648], [1.581, 1.235, 5.247], [10.186, 9.528, 11.237], [14.37, 10.582, 11.046], [0.343, 14.942, 1.157], [9.715, 6.731, 2.829]], "Te": [[3.855, 6.365, 9.945], [11.417, 13.18, 6.541], [10.389, 6.487, 10.924], [12.117, 1.217, 11.486], [12.66, 2.05, 7.451], [14.671, 8.936, 3.368], [9.857, 4.322, 13.805], [4.337, 14.436, 12.129], [7.552, 7.355, 0.896], [3.021, 11.185, 2.172], [10.488, 7.98, 5.14], [10.02, 12.476, 11.282], [3.972, 14.449, 0.175], [2.908, 2.165, 11.648], [0.465, 7.185, 14.618], [4.644, 6.621, 12.781], [14.463, 2.81, 4.298], [11.353, 4.598, 2.79], [7.237, 14.869, 9.159], [1.179, 4.801, 3.162], [14.08, 0.821, 13.431], [5.223, 11.048, 7.469], [0.094, 14.774, 7.025], [8.838, 10.13, 4.65], [4.504, 4.489, 5.927], [5.703, 0.674, 6.028], [1.877, 10.348, 6.437], [5.189, 4.143, 13.991], [3.938, 10.565, 11.377], [13.988, 7.016, 12.275], [3.668, 13.832, 6.118], [7.409, 9.471, 11.445], [9.042, 14.245, 3.163], [3.618, 2.917, 3.05], [5.636, 11.6, 14.306], [9.575, 9.363, 14.829], [7.474, 12.084, 9.219], [7.691, 13.557, 5.461], [6.996, 3.905, 8.074], [8.495, 13.702, 13.326], [10.41, 0.062, 14.954], [10.035, 0.803, 8.375], [2.419, 1.82, 0.672], [6.342, 0.947, 0.157], [9.128, 2.481, 0.721], [3.409, 2.528, 7.62], [9.202, 3.173, 9.676], [13.667, 12.122, 1.236], [9.548, 7.127, 8.296], [6.993, 3.28, 11.903], [13.434, 1.666, 1.937], [7.702, 5.391, 4.362], [1.546, 14.17, 3.445], [11.589, 8.204, 1.267], [4.224, 9.305, 0.487], [14.101, 6.954, 5.114], [6.661, 8.661, 7.075], [5.306, 12.207, 3.636], [11.069, 9.604, 8.576], [7.594, 6.713, 11.85], [13.018, 11.132, 5.059], [11.618, 4.641, 6.974], [12.154, 5.69, 14.832], [3.691, 14.051, 9.349], [12.688, 9.806, 12.944], [1.107, 8.584, 10.904], [14.676, 3.449, 14.057], [7.229, 11.61, 1.575], [0.573, 12.829, 11.693], [3.149, 6.972, 2.276], [13.381, 11.742, 8.896], [0.712, 4.06, 11.475], [12.214, 12.52, 13.826], [0.059, 8.333, 7.45], [1.563, 12.09, 14.167], [2.646, 6.377, 6.999], [11.419, 0.076, 4.498], [9.616, 3.332, 4.719], [4.848, 7.745, 4.498], [1.3, 0.831, 9.461], [6.595, 4.787, 1.807], [0.871, 4.281, 7.995], [11.369, 11.292, 2.835], [6.036, 1.211, 3.085], [13.508, 5.825, 8.752]]}}, "run_times": ["melt and quench on the learned potential PET-MAD-S 1.6 (with VASP's single points, to correct its pressure), 6 runs (97 to 104 atoms): 3,637 to 4,721 s each on 4 vCPUs (Intel Xeon).", "r²SCAN+rVV10 relaxation in VASP, 6 runs (97 to 104 atoms): 963 to 2,009 s each on 16 vCPUs (AMD EPYC, Intel Xeon).", "a step, with no result, 4 runs: 76 to 160 s each on 16 vCPUs (AMD EPYC, Intel Xeon).", "r²SCAN+rVV10 elastic constants in VASP, 6 runs (97 to 104 atoms): 1,169 to 1,635 s each on 16 vCPUs (AMD EPYC, Intel Xeon).", "HSE06 levels in VASP, 4 runs (97 to 104 atoms): 201 to 278 s each on 16 vCPUs (AMD EPYC, Intel Xeon).", "r²SCAN optical spectrum in VASP, 4 runs (97 to 104 atoms): 407 to 927 s each on 16 vCPUs (AMD EPYC, Intel Xeon)."]}